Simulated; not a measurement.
{"formula": "Ba2ScPuS6", "space_group": "P2_1/c", "property": "effective masses", "method": {"name": "r²SCAN+rVV10 without spin–orbit coupling or phonons, as the bare bands' conductivity masses, averaged over each edge's carriers at 300 K", "program": "The DFT code and BoltzTraP2 26.3.1"}, "notes": ["A carrier's mass is the harmonic mean over directions.", "The distance to the next band is the least at one k-point, among the states within 0.1 eV of the edge.", "Spin–orbit coupling splits a degenerate valence top, and can make the holes' density-of-states mass lighter.", "The moments are held in their order, which a real crystal may have lost at 300 K. Another order, even of nearly the same energy, can halve or double a heavy mass.", "Values are capped at 50 mₑ. A heavier mass is only rough, and the interpolation's noise can make it far too light.", "In reality an actinide's 5f bands are much changed by spin–orbit coupling and by correlation, which are left out, so the figures for any edge that is made of them are only a rough guide.", "The remaining notes are on the crystal's structure and ground state.", "A partly filled 5f shell has several states in r²SCAN, and a calculation can end in one that is up to 0.1 eV per atom above the lowest, with another gap and another ranking of the magnetic orders.", "r²SCAN puts the filled 5f levels of plutonium too high and the empty ones too low, so the real gap may be much wider than r²SCAN's.", "r²SCAN+rVV10 can choose the wrong magnetic order, or give one to a crystal that really has none."], "caution": "Some of these results are doubtful; see the notes after them.", "values": {"electron_mass_mₑ": 9.0, "electron_masses_by_direction_mₑ": {"along b": 4.1, "at 20° from the normal to the bc plane": 12, "at 20° from c": "over 50"}, "electron_density_of_states_mass_mₑ": 9.5, "effective_density_of_conduction_states_at_300_K_per_cm3": 7.3e+20, "distance_to_the_next_conduction_band_of_its_spin_eV": 0.0, "hole_mass_mₑ": 3.4, "hole_masses_by_direction_mₑ": {"at 4° from the normal to the bc plane": 3.2, "at 4° from c": 3.5, "along b": 3.6}, "hole_density_of_states_mass_mₑ": 5.9, "effective_density_of_valence_states_at_300_K_per_cm3": 3.6e+20, "distance_to_the_next_valence_band_of_its_spin_eV": 0.0}, "structure": {"cell": {"a": 7.073, "b": 7.169, "c": 12.292, "beta": 124.96}, "sites": [["Ba", "4e", 0.2379, 0.0491, 0.7488], ["Sc", "2a", 0, 0, 0], ["Pu", "2d", 0.5, 0, 0.5], ["S", "4e", 0.1713, 0.2108, 0.4632], ["S", "4e", 0.255, 0.7075, 0.465], ["S", "4e", 0.3171, 0.0073, 0.2482]], "relaxed_in": "r²SCAN+rVV10", "starting_structure": "a calculated one from the Alexandria database"}, "ground_state": {"method": "r²SCAN+rVV10", "program": "dft", "energy_above_hull_meV_per_atom": 68, "magnetic_order": "antiferromagnetic"}, "notes_on_the_results": {"notes": ["Electrons: 4.11 mₑ along b, 11.5 at 20° from the normal to the bc plane and 220 at 20° from c, with a harmonic mean of 8.96. Their density-of-states mass, with all bands and valleys, is 9.45 mₑ. Two bands of one spin meet at the edge, to within 5 meV.", "Two bands of one spin meet at the valence top, to within 5 meV.", "The magnetic cell is twice as large as the crystal's primitive cell. That folds the bands, so the next band can be the same one, brought from another wavevector.", "The remaining notes are on the crystal's structure and ground state.", "The ground state's moments on plutonium are the spins alone, without the orbital moments that spin–orbit coupling brings. The real moments on plutonium, and their order, may be quite different, or they may vanish."], "on_the_method": {"known_error": "We have no test on magnets or on bands as narrow as its electrons' and holes', whose masses depend strongly on the functional, and whose real carriers often hop as small polarons."}}, "run_times": {"this_property": ["r²SCAN+rVV10 single point with band energies, 10 runs (40 atoms, 48 k-points, spin-polarised): from 2.6 min (bands at 39 k-points) to 15 min (bands at 160 k-points) on 16 vCPUs, summing to 1.8 h.", "BoltzTraP2, band interpolation and Boltzmann transport (40 atoms, 44 bands, 433 irreducible k-points): 15 s on 4 vCPUs (AMD EPYC).", "Together these used 29 vCPU-hours."]}}